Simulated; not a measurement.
{"formula": "Ca6In5Ge", "space_group": "Cmmm", "property": "plasma frequency and Fermi velocity", "method": {"name": "r²SCAN", "program": "The DFT code and BoltzTraP2 26.3.1", "known_error": "In our tests on 28 metals, its plasma frequencies missed the measured ones by 13% in the median and were mostly too high, most of all in the magnets Fe and FeSn, at 1.7 and 2.6 times the measured."}, "notes": ["BoltzTraP2 interpolated the bands from 1881 irreducible k-points. The sums over the Fermi surface are at 300 K, without spin–orbit coupling. The plasma frequency is Drude's, unscreened. All electrons are taken to have one mean free path λ, which isn't calculated. Correlations that make electrons heavier are left out."], "values": {"plasma_frequency_eV": 4.24, "rms_fermi_velocity_1e5_m_per_s": 6.76, "resistivity_times_mean_free_path_1e-16_ohm_m2": 20.2, "lowest_plasma_frequency_eV": 4.12, "highest_plasma_frequency_eV": 4.43, "resistivity_times_mean_free_path_along_best_axis_1e-16_ohm_m2": 19.8, "resistivity_times_mean_free_path_along_worst_axis_1e-16_ohm_m2": 21.0}, "structure": {"cell": {"a": 5.413, "b": 16.436, "c": 7.388}, "sites": [["Ca", "4k", 0, 0, 0.2642], ["Ca", "8n", 0, 0.3426, 0.2554], ["In", "2b", 0.5, 0, 0], ["In", "4i", 0, 0.1728, 0], ["In", "4j", 0, 0.1807, 0.5], ["Ge", "2c", 0.5, 0, 0.5]], "relaxed_in": "r²SCAN", "starting_structure": "a calculated one from the Alexandria database"}, "ground_state": {"method": "r²SCAN", "program": "dft", "energy_above_hull_meV_per_atom": 49, "magnetic_order": "none"}, "notes_on_the_results": {"notes": ["The plasma frequency is 4.43 eV along c, 4.15 along b and 4.12 along a, with a root mean square of 4.24. On their own k-mesh, these sums have 0.41 states per eV and atom at the Fermi level.", "The resistivity times λ is 19.8 × 10⁻¹⁶ Ω m² along b, 19.9 along a and 21.0 along c, with a harmonic mean of 20.2."]}, "run_times": {"this_property": ["r²SCAN single point with band energies, 9 runs (12 atoms, 144 k-points): from 13 s (bands at 50 k-points) to 79 s (bands at 1,881 k-points) on 16 vCPUs (AMD EPYC), summing to 4.3 min.", "BoltzTraP2, band interpolation and Boltzmann transport, 5 runs (12 atoms): from 5 s (7 bands, 50 irreducible k-points) to 19 s (8 bands, 1,881 irreducible k-points) on 4 vCPUs, summing to 46 s.", "Together these used 72 vCPU-minutes."]}}